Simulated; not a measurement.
{"series": "The ions of TiH₄₋ₙFₙ, in the gas", "what_changes": "the number of H ligands that F replaces, n", "about": "These values are gathered from the members' own records, and the series may have further members that aren't given here. A pair of members is compared in the methods that have both. The methods disagree on it if two put it in opposite orders, each by more than any stated margin, and it's otherwise too close to tell if one is within that margin. Signs are counted likewise. A percentage is null where the mean size is within the margin. Agreement between methods doesn't show that they're right.", "quantities": [{"quantity": "the vertical ionisation energy, in eV", "methods_and_checks": ["Single points in PySCF, in a triple-zeta basis with diffuse functions (quadruple zeta for CCSD(T)), on ωB97X-D3(BJ) structures, with a shared spin–orbit shift and, unless the value is vertical, zero-point energy. A member may never have been made. The check that follows covers only the members that are marked as within it. On 24 measured vertical ionisation energies of transition metals' compounds (d⁰ and d¹⁰ halides and oxides, metallocenes and two carbonyls), ωB97M-V is off by a mean of 0.22 eV (2.3%), which passes the limit of 5% that was set beforehand, as do its trends."], "members": [{"member": "TiH4", "note": "In the reference determinant of B2GP-PLYP-D3(BJ), TiH4⁺ at the neutral's structure is a mixture of spins (⟨S²⟩ is 1.11, against 0.75 for a pure doublet), which makes B2GP-PLYP-D3(BJ) less sure.", "ωB97M-V": 11.29, "PBE0-D3(BJ)": 11.07, "r²SCAN-D4": 11.02, "B2GP-PLYP-D3(BJ)": 11.49, "CCSD(T)": 11.23}, {"member": "TiH2F2", "ωB97M-V": 12.08, "PBE0-D3(BJ)": 11.86, "r²SCAN-D4": 11.68, "B2GP-PLYP-D3(BJ)": 11.97, "CCSD(T)": 11.96}, {"member": "TiHF3", "ωB97M-V": 12.6, "PBE0-D3(BJ)": 12.29, "r²SCAN-D4": 12.09, "B2GP-PLYP-D3(BJ)": 12.28, "CCSD(T)": 12.42}, {"member": "TiF4", "note": "It's within the check.", "ωB97M-V": 15.35, "PBE0-D3(BJ)": 14.92, "r²SCAN-D4": 14.33, "B2GP-PLYP-D3(BJ)": 15.38, "CCSD(T)": 15.54}], "agreement": {"margin": 0.05, "all methods": {"on_each_member's_sign": {"agree": 4, "disagree": 0}, "on_each_pair's_order": {"agree": 6, "disagree": 0}}, "PBE0-D3(BJ) against ωB97M-V": {"on_each_member's_sign": {"agree": 4, "disagree": 0}, "on_each_pair's_order": {"agree": 6, "disagree": 0}, "mean_difference": -0.295, "mean_absolute_difference_as_percent_of_the_mean_size": 2.3, "mean_absolute_difference_in_changes_between_members_as_percent_of_their_mean_size": 5.7}, "r²SCAN-D4 against ωB97M-V": {"on_each_member's_sign": {"agree": 4, "disagree": 0}, "on_each_pair's_order": {"agree": 6, "disagree": 0}, "mean_difference": -0.55, "mean_absolute_difference_as_percent_of_the_mean_size": 4.3, "mean_absolute_difference_in_changes_between_members_as_percent_of_their_mean_size": 18.6}, "B2GP-PLYP-D3(BJ) against ωB97M-V": {"on_each_member's_sign": {"agree": 4, "disagree": 0}, "on_each_pair's_order": {"agree": 6, "disagree": 0}, "mean_difference": -0.05, "mean_absolute_difference_as_percent_of_the_mean_size": 1.3, "mean_absolute_difference_in_changes_between_members_as_percent_of_their_mean_size": 13.4}, "CCSD(T) against ωB97M-V": {"on_each_member's_sign": {"agree": 4, "disagree": 0}, "on_each_pair's_order": {"agree": 6, "disagree": 0}, "mean_difference": -0.0425, "mean_absolute_difference_as_percent_of_the_mean_size": 1.1, "mean_absolute_difference_in_changes_between_members_as_percent_of_their_mean_size": 9.2}}}, {"quantity": "the adiabatic ionisation energy, in eV", "methods_and_checks": ["Single points in PySCF, in a triple-zeta basis with diffuse functions (quadruple zeta for CCSD(T)), on ωB97X-D3(BJ) structures, with a shared spin–orbit shift and, unless the value is vertical, zero-point energy. A member may never have been made. Each ion has the lowest form that any start reached. Other isomers weren't searched for, and may lie lower. The check that follows covers only the members that are marked as within it. On 23 measured adiabatic ionisation energies of transition metals' compounds (small oxides, carbonyls, Cp compounds and three monofluorides), ωB97M-V is off by a mean of 0.22 eV (2.9%), which passes the limit of 5% that was set beforehand, as do its trends."], "members": [{"member": "TiH4", "note": "TiH4⁺ has 2 new H–H contacts at a bonding distance (0.81 Å). So this value isn't comparable with an intact ion's. ωB97M-V is 0.39 eV from CCSD(T) for this value, so the main value is unsure. In ωB97M-V, TiH4⁺ is a mixture of spins (⟨S²⟩ is 1.00, against 0.75 for a pure doublet), and no energy is corrected for that. Its own record has more doubts.", "ωB97M-V": 7.27, "PBE0-D3(BJ)": 7.21, "r²SCAN-D4": 7.54, "B2GP-PLYP-D3(BJ)": 7.34, "CCSD(T)": 7.67}, {"member": "TiH2F2", "note": "TiH2F2⁺ has 1 new H–H contact at a bonding distance (0.77 Å). So this value isn't comparable with an intact ion's.", "ωB97M-V": 8.06, "PBE0-D3(BJ)": 8.04, "r²SCAN-D4": 8.23, "B2GP-PLYP-D3(BJ)": 8.03, "CCSD(T)": 8.18}, {"member": "TiHF3", "note": "TiHF3⁺ has 1 stretched or broken Ti–H bond (2.90 Å) and 1 new F–H contact at a bonding distance (0.94 Å). So this value isn't comparable with an intact ion's.", "ωB97M-V": 9.36, "PBE0-D3(BJ)": 9.41, "r²SCAN-D4": 9.78, "B2GP-PLYP-D3(BJ)": 9.45, "CCSD(T)": 9.53}, {"member": "TiF4", "ωB97M-V": 14.38, "PBE0-D3(BJ)": 14.31, "r²SCAN-D4": 14.32, "B2GP-PLYP-D3(BJ)": 14.41, "CCSD(T)": 14.47}], "agreement": {"margin": 0.05, "all methods": {"on_each_member's_sign": {"agree": 4, "disagree": 0}, "on_each_pair's_order": {"agree": 6, "disagree": 0}}, "PBE0-D3(BJ) against ωB97M-V": {"on_each_member's_sign": {"agree": 4, "disagree": 0}, "on_each_pair's_order": {"agree": 6, "disagree": 0}, "mean_difference": -0.025, "mean_absolute_difference_as_percent_of_the_mean_size": 0.5, "mean_absolute_difference_in_changes_between_members_as_percent_of_their_mean_size": 1.8}, "r²SCAN-D4 against ωB97M-V": {"on_each_member's_sign": {"agree": 4, "disagree": 0}, "on_each_pair's_order": {"agree": 6, "disagree": 0}, "mean_difference": 0.2, "mean_absolute_difference_as_percent_of_the_mean_size": 2.4, "mean_absolute_difference_in_changes_between_members_as_percent_of_their_mean_size": 6.8}, "B2GP-PLYP-D3(BJ) against ωB97M-V": {"on_each_member's_sign": {"agree": 4, "disagree": 0}, "on_each_pair's_order": {"agree": 6, "disagree": 0}, "mean_difference": 0.04, "mean_absolute_difference_as_percent_of_the_mean_size": 0.6, "mean_absolute_difference_in_changes_between_members_as_percent_of_their_mean_size": 1.8}, "CCSD(T) against ωB97M-V": {"on_each_member's_sign": {"agree": 4, "disagree": 0}, "on_each_pair's_order": {"agree": 6, "disagree": 0}, "mean_difference": 0.195, "mean_absolute_difference_as_percent_of_the_mean_size": 2.0, "mean_absolute_difference_in_changes_between_members_as_percent_of_their_mean_size": 4.3}}}, {"quantity": "the adiabatic electron affinity, in eV", "methods_and_checks": ["Single points in PySCF, in a triple-zeta basis with diffuse functions (quadruple zeta for CCSD(T)), on ωB97X-D3(BJ) structures, with a shared spin–orbit shift and, unless the value is vertical, zero-point energy. A member may never have been made. Each ion has the lowest form that any start reached. Other isomers weren't searched for, and may lie lower. The check that follows covers only the members that are marked as within it. On 36 measured adiabatic electron affinities of transition metals' compounds (mostly oxides and carbonyls, with only two halides), ωB97M-V is off by a mean of 0.20 eV (9.8%), which passes the limit of 12% that was set beforehand, as do its trends."], "members": [{"member": "TiH4", "note": "It's within the check.", "ωB97M-V": 1.79, "PBE0-D3(BJ)": 1.72, "r²SCAN-D4": 1.55, "B2GP-PLYP-D3(BJ)": 1.63, "CCSD(T)": 1.69}, {"member": "TiH2F2", "ωB97M-V": 1.83, "PBE0-D3(BJ)": 1.74, "r²SCAN-D4": 1.5, "B2GP-PLYP-D3(BJ)": 1.7, "CCSD(T)": 1.74}, {"member": "TiHF3", "ωB97M-V": 1.69, "PBE0-D3(BJ)": 1.55, "r²SCAN-D4": 1.22, "B2GP-PLYP-D3(BJ)": 1.57, "CCSD(T)": 1.58}, {"member": "TiF4", "ωB97M-V": 1.76, "PBE0-D3(BJ)": 1.57, "r²SCAN-D4": 1.15, "B2GP-PLYP-D3(BJ)": 1.63, "CCSD(T)": 1.65}], "agreement": {"margin": 0.05, "all methods": {"on_each_member's_sign": {"agree": 4, "disagree": 0}, "on_each_pair's_order": {"agree": 3, "disagree": 1, "too_close_to_tell": 2}}, "PBE0-D3(BJ) against ωB97M-V": {"on_each_member's_sign": {"agree": 4, "disagree": 0}, "on_each_pair's_order": {"agree": 3, "disagree": 0, "too_close_to_tell": 3}, "mean_difference": -0.122, "mean_absolute_difference_as_percent_of_the_mean_size": 6.9, "mean_absolute_difference_in_changes_between_members_as_percent_of_their_mean_size": 91.1}, "r²SCAN-D4 against ωB97M-V": {"on_each_member's_sign": {"agree": 4, "disagree": 0}, "on_each_pair's_order": {"agree": 3, "disagree": 1, "too_close_to_tell": 2}, "mean_difference": -0.413, "mean_absolute_difference_as_percent_of_the_mean_size": 23.3, "mean_absolute_difference_in_changes_between_members_as_percent_of_their_mean_size": 277.8}, "B2GP-PLYP-D3(BJ) against ωB97M-V": {"on_each_member's_sign": {"agree": 4, "disagree": 0}, "on_each_pair's_order": {"agree": 4, "disagree": 0, "too_close_to_tell": 2}, "mean_difference": -0.135, "mean_absolute_difference_as_percent_of_the_mean_size": 7.6, "mean_absolute_difference_in_changes_between_members_as_percent_of_their_mean_size": 26.7}, "CCSD(T) against ωB97M-V": {"on_each_member's_sign": {"agree": 4, "disagree": 0}, "on_each_pair's_order": {"agree": 4, "disagree": 0, "too_close_to_tell": 2}, "mean_difference": -0.103, "mean_absolute_difference_as_percent_of_the_mean_size": 5.8, "mean_absolute_difference_in_changes_between_members_as_percent_of_their_mean_size": 15.6}}}, {"quantity": "the peak of the total cross section for ionisation by electrons, in Å²", "methods_and_checks": ["The binary-encounter-Bethe (BEB) model, on PySCF's Hartree–Fock orbitals with its threshold moved to DFT's ionisation energy, or on G₀W₀'s levels from ωB97X-D3(BJ). Both have core potentials beyond Ne. On 1 measured peak cross section of a transition metal's compound, BEB on Hartree–Fock's levels is off by 0.30 Å² (2.0%), but that is too few to judge."], "members": [{"member": "TiH4", "BEB on Hartree–Fock's levels": 5.97, "BEB on G₀W₀'s levels": 5.9}, {"member": "TiH2F2", "BEB on Hartree–Fock's levels": 5.65, "BEB on G₀W₀'s levels": 6.57}, {"member": "TiHF3", "BEB on Hartree–Fock's levels": 5.91, "BEB on G₀W₀'s levels": 7.09}, {"member": "TiF4", "BEB on Hartree–Fock's levels": 6.53, "BEB on G₀W₀'s levels": 7.68}], "agreement": {"BEB on G₀W₀'s levels against BEB on Hartree–Fock's levels": {"on_each_member's_sign": {"agree": 4, "disagree": 0}, "on_each_pair's_order": {"agree": 4, "disagree": 2}, "mean_difference": 0.795, "mean_absolute_difference_as_percent_of_the_mean_size": 13.8, "mean_absolute_difference_in_changes_between_members_as_percent_of_their_mean_size": 147.4}}}, {"quantity": "the mean static electronic polarisability, in Å³", "methods_and_checks": ["ωB97M-V without its VV10 term, in PySCF, with all electrons in x2c-TZVPPall and diffuse functions. The polarisability is the electronic part alone, from the dipole in small static fields. The check that follows covers only the members that are marked as within it. On 16 measured polarisabilities (of hydrides, halides, three metallocenes and OsO4), ωB97M-V is off by a mean of 0.31 Å³ (3.6%), which passes the limit of 6% that was set beforehand, as do its trends."], "members": [{"member": "TiH4", "ωB97M-V": 6.95}, {"member": "TiH2F2", "ωB97M-V": 5.83}, {"member": "TiHF3", "ωB97M-V": 5.3}, {"member": "TiF4", "ωB97M-V": 4.89}]}]}